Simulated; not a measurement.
{"formula": "Nd2MgFeO6", "space_group": "P2_1/c", "property": "band gap", "method": {"name": "HSE06, without phonons or spin–orbit coupling", "program": "our DFT code", "known_error": "In our tests on 44 magnetic insulators of 3d metals, HSE06 missed the measured gap, mostly an edge of absorption, by 0.7 eV on average, and was usually too wide."}, "notes": ["Whether the gap is direct is judged in the zone of the magnetic cell, which is twice as large as the crystal's primitive cell and folds its bands.", "Real 4f levels can lie within the gap, and absorb light below it.", "The remaining notes are on the crystal's structure and ground state.", "Nd is calculated as trivalent, with its 4f electrons held in the core, so their moment and levels are left out. Its PAW file is pslibrary's, regenerated with an added f projector that was set by agreement with VASP.", "r²SCAN+U can choose the wrong magnetic order, or give one to a crystal that really has none."], "structure": {"cell": {"a": 5.434, "b": 5.699, "c": 9.334, "beta": 125.35}, "sites": [["Nd", "4e", 0.2359, 0.0602, 0.7512], ["Mg", "2a", 0, 0, 0], ["Fe", "2d", 0.5, 0, 0.5], ["O", "4e", 0.1766, 0.1922, 0.4585], ["O", "4e", 0.2461, 0.701, 0.4523], ["O", "4e", 0.3467, 0.0199, 0.2631]], "relaxed_in": "r²SCAN+U (U = 2.5 eV on Fe)", "starting_structure": "a calculated one from the Open Quantum Materials Database"}, "values": {"band_gap_eV": 1.98, "gap_type": "indirect", "least_direct_gap_eV": 2.07, "sizes_of_the_largest_moments_within_atomic_spheres_μB": {"Fe": 3.31, "O": 0.12}}, "ground_state": {"method": "r²SCAN+U", "program": "our DFT code", "energy_above_hull_meV_per_atom": 21, "band_gap_eV": 0.83, "magnetic_order_without_4f_moments": "antiferromagnetic"}, "notes_on_the_results": {"notes": ["HSE06's result is from a start with the d or f orbitals filled another way.", "From the usual start a spin shrank or turned over, and the run ended 40 meV per atom higher, with no atom moved."]}, "run_times": {"this_property": ["Our DFT code, HSE06 single point with band energies, 2 runs (40 atoms, 16 k-points, bands at 3 k-points, spin-polarised): 11 to 23 min each on 32 vCPUs (Intel Xeon).", "Our DFT code, PBEsol+U single point, 2 runs (40 atoms, 8 k-points, spin-polarised): 39 to 40 s each on 4 vCPUs (Intel Xeon).", "Our DFT code, PBEsol+U search for the lowest filling of the orbitals (40 atoms, 8 k-points, spin-polarised, light settings): 32 s on 4 vCPUs (Intel Xeon).", "Together these used 18 vCPU-hours."]}}